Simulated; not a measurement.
{"material": "amorphous Al₀.₆Sc₀.₄O₁.₂₉N₀.₁₄ on GaN", "family": "amorphous insulators on GaN and silicon carbide", "design": {"channel": "GaN", "host": "Al", "guest": "Sc", "share": 0.4, "nitrogen": 0.1}, "what": "one periodic stack of amorphous Al₀.₆Sc₀.₄O₁.₂₉N₀.₁₄ and GaN(0001), with two interfaces", "formula": "Al30Ga120Sc20H18N128O72", "method": "Quenched from the melt with the learned potential PET-MAD, and partly relaxed in r²SCAN with the channel's inner planes held. The barriers use this stack's line-up, HSE06 edges for the channel, and dielectric-dependent PBE0 edges for the vibrating glass. The channel is two mirrored halves, whose backs are capped with hydrogen and face each other across a gap.", "check_against_measurements": {"summary": "Barriers for holes were compared with 18 photoemission values from three groups, mostly of simple oxides on GaN. A change of insulator within one group's values was 0.63 eV off, against 1.03 eV for predicting no change, but among the metal oxides alone it was hardly better than predicting no change. Barriers for electrons failed the same check (1.6 eV off, no better than no change), and oxynitrides, the interface's own dipole and the other properties are unchecked.", "properties": {"barrier for holes": {"bar": "missed, with an error in a change of 0.63 eV, where 0.5 was allowed and predicting no change gives 1.03", "least_change_taken_as_resolved": "0.65 eV"}}, "failed": {"barrier for electrons": "an error in a change of 1.63 eV, against a bar of 0.50 and 1.60 for predicting no change"}}, "known_limit": "Against 12 measured cases on GaN and SiC, ten of this method's conduction edges were within about 0.8 eV, as often high as low. MgO's was about 3 eV too low, and that of an oxide of Al and Ti 1.5 eV too high. So a change in the barrier for electrons between insulators was no better than predicting none.", "caveats": ["By our own rule, a cell is partly crystallised if its cations' strongest Bragg peak is over half a perfect crystal's. Glassy ones have 0.15 to 0.4 of it, and some lie between.", "The hybrid's gaps of these glasses can miss those of real films by about 2 eV either way. Silica's is 9.9 eV against a measured 8.9 (Afanas'ev and Stesmans, 2000), and MgO's barriers on GaN are 2.3 eV for holes and 0.1 for electrons, against a measured 1.2 and 2.8 (Supardan and colleagues, 2019)."], "against_photoemission": "This very pair wasn't compared. In the check's Al₂O₃ on GaN, the insulator's conduction edge over the channel's valence edge is 0.13 eV above the median of 3 series of measurements (whose values span 0.8 eV), and the barrier for holes is within 0.1 eV of the median of 2 series of measurements (whose values span 0.8 eV). In the check's Al₀.₆₄Ti₀.₃₆O₁.₆₈ on GaN, the insulator's conduction edge over the channel's valence edge is 1.55 eV above one group's measured value, and the barrier for holes is 0.66 eV above one group's measured value. Nitrogen moves the valence edge, and this design may miss by another amount.", "quench_ps": 13.8, "partly_crystallised": false, "strongest_bragg_peak_of_the_cations": 0.298, "barriers_ev": {"electrons": 2.214, "holes": 0.559}, "r2scan_gap_at_one_k_point_ev": 1.147, "largest_force_left_ev_angstrom": 0.059, "structure_from_learned_potential": {"lattice_angstrom": [[9.567, 5.524, 0.0], [-9.567, 5.524, 0.0], [0.0, 0.0, 46.213]], "sites_fractional": [["Ga", 0.9981, 0.5, 0.6073], ["Ga", 0.162, 0.8323, 0.6076], ["Ga", 0.9912, 0.003, 0.6059], ["Ga", 0.1645, 0.3327, 0.6062], ["Ga", 0.3327, 0.6705, 0.605], ["Ga", 0.328, 0.1631, 0.6039], ["Ga", 0.4916, 0.4974, 0.6109], ["Ga", 0.6626, 0.8382, 0.6082], ["Ga", 0.501, 0.0073, 0.6099], ["Ga", 0.6653, 0.3364, 0.6082], ["Ga", 0.8294, 0.6687, 0.6075], ["Ga", 0.8278, 0.1679, 0.6078], ["N", 0.1623, 0.6667, 0.5931], ["N", 0.3308, 0.9957, 0.5931], ["N", 0.161, 0.1658, 0.592], ["N", 0.3314, 0.5011, 0.5936], ["N", 0.4988, 0.8396, 0.5932], ["N", 0.4978, 0.336, 0.5944], ["N", 0.6589, 0.6663, 0.5956], ["N", 0.8253, 0.0018, 0.5922], ["N", 0.6633, 0.1707, 0.5933], ["N", 0.8323, 0.5026, 0.5939], ["N", 0.997, 0.8357, 0.5937], ["N", 0.9972, 0.3339, 0.5932], ["Ga", 0.1657, 0.6666, 0.5509], ["Ga", 0.3337, 0.9984, 0.5511], ["Ga", 0.1655, 0.1665, 0.5502], ["Ga", 0.3337, 0.5, 0.5512], ["Ga", 0.5009, 0.8354, 0.5512], ["Ga", 0.5008, 0.3348, 0.5515], ["Ga", 0.6649, 0.6666, 0.5521], ["Ga", 0.8319, 0.0003, 0.5507], ["Ga", 0.666, 0.1668, 0.5514], ["Ga", 0.8333, 0.5001, 0.5513], ["Ga", 0.9999, 0.8336, 0.5512], ["Ga", 0.9992, 0.3331, 0.5511], ["N", 0.0, 0.5, 0.5371], ["N", 0.1667, 0.8333, 0.5371], ["N", 0.0, 0.0, 0.5371], ["N", 0.1667, 0.3333, 0.5371], ["N", 0.3333, 0.6667, 0.5371], ["N", 0.3333, 0.1667, 0.5371], ["N", 0.5, 0.5, 0.5371], ["N", 0.6667, 0.8333, 0.5371], ["N", 0.5, 0.0, 0.5371], ["N", 0.6667, 0.3333, 0.5371], ["N", 0.8333, 0.6667, 0.5371], ["N", 0.8333, 0.1667, 0.5371], ["Ga", 0.0, 0.5, 0.4947], ["Ga", 0.1667, 0.8333, 0.4947], ["Ga", 0.0, 0.0, 0.4947], ["Ga", 0.1667, 0.3333, 0.4947], ["Ga", 0.3333, 0.6667, 0.4947], ["Ga", 0.3333, 0.1667, 0.4947], ["Ga", 0.5, 0.5, 0.4947], ["Ga", 0.6667, 0.8333, 0.4947], ["Ga", 0.5, 0.0, 0.4947], ["Ga", 0.6667, 0.3333, 0.4947], ["Ga", 0.8333, 0.6667, 0.4947], ["Ga", 0.8333, 0.1667, 0.4947], ["N", 0.1667, 0.6667, 0.4809], ["N", 0.3333, 1.0, 0.4809], ["N", 0.1667, 0.1667, 0.4809], ["N", 0.3333, 0.5, 0.4809], ["N", 0.5, 0.8333, 0.4809], ["N", 0.5, 0.3333, 0.4809], ["N", 0.6667, 0.6667, 0.4809], ["N", 0.8333, 1.0, 0.4809], ["N", 0.6667, 0.1667, 0.4809], ["N", 0.8333, 0.5, 0.4809], ["N", 0.0, 0.8333, 0.4809], ["N", 1.0, 0.3333, 0.4809], ["Ga", 0.1667, 0.6667, 0.4385], ["Ga", 0.3333, 1.0, 0.4385], ["Ga", 0.1667, 0.1667, 0.4385], ["Ga", 0.3333, 0.5, 0.4385], ["Ga", 0.5, 0.8333, 0.4385], ["Ga", 0.5, 0.3333, 0.4385], ["Ga", 0.6667, 0.6667, 0.4385], ["Ga", 0.8333, 1.0, 0.4385], ["Ga", 0.6667, 0.1667, 0.4385], ["Ga", 0.8333, 0.5, 0.4385], ["Ga", 0.0, 0.8333, 0.4385], ["Ga", 1.0, 0.3333, 0.4385], ["N", 0.0, 0.5, 0.4247], ["N", 0.1667, 0.8333, 0.4247], ["N", 0.0, 0.0, 0.4247], ["N", 0.1667, 0.3333, 0.4247], ["N", 0.3333, 0.6667, 0.4247], ["N", 0.3333, 0.1667, 0.4247], ["N", 0.5, 0.5, 0.4247], ["N", 0.6667, 0.8333, 0.4247], ["N", 0.5, 0.0, 0.4247], ["N", 0.6667, 0.3333, 0.4247], ["N", 0.8333, 0.6667, 0.4247], ["N", 0.8333, 0.1667, 0.4247], ["Ga", 0.0, 0.5, 0.3823], ["Ga", 0.1667, 0.8333, 0.3823], ["Ga", 0.0, 0.0, 0.3823], ["Ga", 0.1667, 0.3333, 0.3823], ["Ga", 0.3333, 0.6667, 0.3823], ["Ga", 0.3333, 0.1667, 0.3823], ["Ga", 0.5, 0.5, 0.3823], ["Ga", 0.6667, 0.8333, 0.3823], ["Ga", 0.5, 0.0, 0.3823], ["Ga", 0.6667, 0.3333, 0.3823], ["Ga", 0.8333, 0.6667, 0.3823], ["Ga", 0.8333, 0.1667, 0.3823], ["N", 0.1667, 0.6667, 0.3685], ["N", 0.3333, 1.0, 0.3685], ["N", 0.1667, 0.1667, 0.3685], ["N", 0.3333, 0.5, 0.3685], ["N", 0.5, 0.8333, 0.3685], ["N", 0.5, 0.3333, 0.3685], ["N", 0.6667, 0.6667, 0.3685], ["N", 0.8333, 1.0, 0.3685], ["N", 0.6667, 0.1667, 0.3685], ["N", 0.8333, 0.5, 0.3685], ["N", 0.0, 0.8333, 0.3685], ["N", 1.0, 0.3333, 0.3685], ["H", 0.3333, 1.0, 0.3464], ["H", 0.1667, 0.1667, 0.3464], ["H", 0.3333, 0.5, 0.3464], ["H", 0.5, 0.8333, 0.3464], ["H", 0.6667, 0.6667, 0.3464], ["H", 0.6667, 0.1667, 0.3464], ["H", 0.8333, 0.5, 0.3464], ["H", 0.0, 0.8333, 0.3464], ["H", 1.0, 0.3333, 0.3464], ["Ga", 0.0055, 0.5039, 0.9978], ["Ga", 0.1714, 0.8374, 0.0063], ["Ga", 0.0106, 0.0114, 0.9994], ["Ga", 0.1686, 0.3314, 0.001], ["Ga", 0.3415, 0.6681, 0.0005], ["Ga", 0.3341, 0.1666, 0.9984], ["Ga", 0.5032, 0.4996, 0.0071], ["Ga", 0.6793, 0.8395, 0.003], ["Ga", 0.5062, 0.9949, 0.9998], ["Ga", 0.6711, 0.3302, 0.9998], ["Ga", 0.8385, 0.6614, 0.9974], ["Ga", 0.8349, 0.1679, 0.0004], ["N", 0.1731, 0.6693, 0.0135], ["N", 0.3409, 0.002, 0.0135], ["N", 0.1727, 0.1709, 0.0156], ["N", 0.336, 0.5, 0.0149], ["N", 0.5055, 0.8296, 0.0149], ["N", 0.5025, 0.3319, 0.0135], ["N", 0.674, 0.6657, 0.0133], ["N", 0.8431, 0.0064, 0.0155], ["N", 0.6678, 0.1627, 0.0152], ["N", 0.8389, 0.4983, 0.0137], ["N", 0.0018, 0.8363, 0.0122], ["N", 0.0031, 0.3373, 0.0129], ["Ga", 0.1667, 0.6651, 0.0567], ["Ga", 0.3361, 0.0019, 0.0565], ["Ga", 0.1671, 0.1668, 0.0567], ["Ga", 0.3323, 0.4996, 0.0573], ["Ga", 0.5005, 0.8333, 0.0567], ["Ga", 0.5002, 0.3308, 0.0565], ["Ga", 0.6692, 0.6676, 0.0568], ["Ga", 0.8355, 0.0022, 0.0568], ["Ga", 0.6672, 0.1659, 0.0564], ["Ga", 0.8341, 0.4992, 0.0557], ["Ga", 0.9983, 0.8339, 0.056], ["Ga", 0.9997, 0.3335, 0.0557], ["N", 0.0, 0.5, 0.0701], ["N", 0.1667, 0.8333, 0.0701], ["N", 0.0, 0.0, 0.0701], ["N", 0.1667, 0.3333, 0.0701], ["N", 0.3333, 0.6667, 0.0701], ["N", 0.3333, 0.1667, 0.0701], ["N", 0.5, 0.5, 0.0701], ["N", 0.6667, 0.8333, 0.0701], ["N", 0.5, 0.0, 0.0701], ["N", 0.6667, 0.3333, 0.0701], ["N", 0.8333, 0.6667, 0.0701], ["N", 0.8333, 0.1667, 0.0701], ["Ga", 0.0, 0.5, 0.1124], ["Ga", 0.1667, 0.8333, 0.1124], ["Ga", 0.0, 0.0, 0.1124], ["Ga", 0.1667, 0.3333, 0.1124], ["Ga", 0.3333, 0.6667, 0.1124], ["Ga", 0.3333, 0.1667, 0.1124], ["Ga", 0.5, 0.5, 0.1124], ["Ga", 0.6667, 0.8333, 0.1124], ["Ga", 0.5, 0.0, 0.1124], ["Ga", 0.6667, 0.3333, 0.1124], ["Ga", 0.8333, 0.6667, 0.1124], ["Ga", 0.8333, 0.1667, 0.1124], ["N", 0.1667, 0.6667, 0.1263], ["N", 0.3333, 1.0, 0.1263], ["N", 0.1667, 0.1667, 0.1263], ["N", 0.3333, 0.5, 0.1263], ["N", 0.5, 0.8333, 0.1263], ["N", 0.5, 0.3333, 0.1263], ["N", 0.6667, 0.6667, 0.1263], ["N", 0.8333, 1.0, 0.1263], ["N", 0.6667, 0.1667, 0.1263], ["N", 0.8333, 0.5, 0.1263], ["N", 0.0, 0.8333, 0.1263], ["N", 1.0, 0.3333, 0.1263], ["Ga", 0.1667, 0.6667, 0.1686], ["Ga", 0.3333, 1.0, 0.1686], ["Ga", 0.1667, 0.1667, 0.1686], ["Ga", 0.3333, 0.5, 0.1686], ["Ga", 0.5, 0.8333, 0.1686], ["Ga", 0.5, 0.3333, 0.1686], ["Ga", 0.6667, 0.6667, 0.1686], ["Ga", 0.8333, 1.0, 0.1686], ["Ga", 0.6667, 0.1667, 0.1686], ["Ga", 0.8333, 0.5, 0.1686], ["Ga", 0.0, 0.8333, 0.1686], ["Ga", 1.0, 0.3333, 0.1686], ["N", 0.0, 0.5, 0.1825], ["N", 0.1667, 0.8333, 0.1825], ["N", 0.0, 0.0, 0.1825], ["N", 0.1667, 0.3333, 0.1825], ["N", 0.3333, 0.6667, 0.1825], ["N", 0.3333, 0.1667, 0.1825], ["N", 0.5, 0.5, 0.1825], ["N", 0.6667, 0.8333, 0.1825], ["N", 0.5, 0.0, 0.1825], ["N", 0.6667, 0.3333, 0.1825], ["N", 0.8333, 0.6667, 0.1825], ["N", 0.8333, 0.1667, 0.1825], ["Ga", 0.0, 0.5, 0.2248], ["Ga", 0.1667, 0.8333, 0.2248], ["Ga", 0.0, 0.0, 0.2248], ["Ga", 0.1667, 0.3333, 0.2248], ["Ga", 0.3333, 0.6667, 0.2248], ["Ga", 0.3333, 0.1667, 0.2248], ["Ga", 0.5, 0.5, 0.2248], ["Ga", 0.6667, 0.8333, 0.2248], ["Ga", 0.5, 0.0, 0.2248], ["Ga", 0.6667, 0.3333, 0.2248], ["Ga", 0.8333, 0.6667, 0.2248], ["Ga", 0.8333, 0.1667, 0.2248], ["N", 0.1667, 0.6667, 0.2387], ["N", 0.3333, 1.0, 0.2387], ["N", 0.1667, 0.1667, 0.2387], ["N", 0.3333, 0.5, 0.2387], ["N", 0.5, 0.8333, 0.2387], ["N", 0.5, 0.3333, 0.2387], ["N", 0.6667, 0.6667, 0.2387], ["N", 0.8333, 1.0, 0.2387], ["N", 0.6667, 0.1667, 0.2387], ["N", 0.8333, 0.5, 0.2387], ["N", 0.0, 0.8333, 0.2387], ["N", 1.0, 0.3333, 0.2387], ["H", 0.3333, 1.0, 0.2607], ["H", 0.1667, 0.1667, 0.2607], ["H", 0.3333, 0.5, 0.2607], ["H", 0.5, 0.8333, 0.2607], ["H", 0.6667, 0.6667, 0.2607], ["H", 0.6667, 0.1667, 0.2607], ["H", 0.8333, 0.5, 0.2607], ["H", 0.0, 0.8333, 0.2607], ["H", 1.0, 0.3333, 0.2607], ["N", 0.7935, 0.7157, 0.8637], ["O", 0.8548, 0.2553, 0.7535], ["Al", 0.4817, 0.8417, 0.6641], ["O", 0.2173, 0.2966, 0.8515], ["Al", 0.8543, 0.417, 0.8132], ["Al", 0.8488, 0.0167, 0.9462], ["Sc", 0.7999, 0.7611, 0.9071], ["O", 0.0571, 0.5396, 0.9577], ["O", 0.8499, 0.9187, 0.6961], ["O", 0.8271, 0.9946, 0.752], ["Al", 0.8355, 0.2104, 0.7146], ["Al", 0.897, 0.8667, 0.8384], ["N", 0.0127, 0.883, 0.7527], ["Al", 0.1925, 0.2034, 0.9417], ["Sc", 0.3293, 0.365, 0.751], ["O", 0.2148, 0.5165, 0.8074], ["Al", 0.4771, 0.985, 0.766], ["Sc", 0.9803, 0.6843, 0.8659], ["O", 0.0477, 0.8461, 0.8406], ["Al", 0.6844, 0.5299, 0.8544], ["O", 0.7535, 0.3057, 0.7008], ["Sc", 0.0218, 0.0677, 0.7211], ["Sc", 0.3316, 0.0097, 0.6703], ["N", 0.2048, 0.486, 0.9053], ["Sc", 0.7319, 0.2958, 0.884], ["Sc", 0.8145, 0.0888, 0.7899], ["O", 0.7072, 0.0434, 0.699], ["N", 0.5138, 0.0247, 0.652], ["O", 0.9937, 0.5112, 0.7896], ["Al", 0.6234, 0.1623, 0.8182], ["Al", 0.8098, 0.0039, 0.6649], ["O", 0.0133, 0.0635, 0.9614], ["O", 0.0195, 0.203, 0.801], ["O", 0.6377, 0.5567, 0.698], ["O", 0.3661, 0.6536, 0.8501], ["O", 0.4601, 0.791, 0.9023], ["O", 0.285, 0.1533, 0.7489], ["Sc", 0.0727, 0.3691, 0.7768], ["Al", 0.5149, 0.4637, 0.9072], ["O", 0.3528, 0.6466, 0.9607], ["O", 0.1488, 0.8123, 0.6491], ["O", 0.6015, 0.0255, 0.7945], ["Al", 0.9392, 0.1048, 0.8864], ["O", 0.6867, 0.3431, 0.6485], ["Al", 0.1802, 0.6657, 0.6638], ["O", 0.716, 0.8598, 0.9642], ["O", 0.1352, 0.044, 0.6905], ["O", 0.6173, 0.1408, 0.9112], ["O", 0.4159, 0.1888, 0.6937], ["O", 0.8307, 0.6682, 0.6474], ["O", 0.6943, 0.3494, 0.794], ["O", 0.1727, 0.0643, 0.8066], ["O", 0.3376, 0.6982, 0.6446], ["O", 0.3004, 0.9331, 0.7772], ["O", 0.6571, 0.2923, 0.9623], ["Sc", 0.4945, 0.9812, 0.8826], ["Sc", 0.185, 0.6746, 0.7792], ["Al", 0.2467, 0.3393, 0.8903], ["O", 0.3233, 0.9473, 0.8677], ["Sc", 0.7298, 0.347, 0.7503], ["O", 0.2976, 0.1324, 0.6426], ["Sc", 0.7822, 0.5194, 0.6759], ["O", 0.3392, 0.3701, 0.7933], ["Al", 0.1603, 0.4098, 0.714], ["O", 0.9537, 0.6939, 0.6962], ["O", 0.5535, 0.4764, 0.8284], ["O", 0.5271, 0.9742, 0.961], ["O", 0.3313, 0.419, 0.7046], ["O", 0.4529, 0.4666, 0.6509], ["Al", 0.3694, 0.6243, 0.8865], ["O", 0.2173, 0.7601, 0.8183], ["O", 0.1797, 0.5565, 0.6934], ["Al", 0.1959, 0.5035, 0.9446], ["O", 0.9397, 0.9805, 0.6443], ["N", 0.0043, 0.2608, 0.6982], ["O", 0.4561, 0.1525, 0.8166], ["O", 0.8168, 0.2431, 0.8177], ["Al", 0.6674, 0.5615, 0.736], ["Sc", 0.9794, 0.854, 0.6699], ["Sc", 0.3135, 0.7113, 0.7207], ["O", 0.816, 0.4818, 0.8456], ["Sc", 0.5411, 0.7801, 0.9393], ["O", 0.8262, 0.5615, 0.7435], ["N", 0.8168, 0.9565, 0.9095], ["O", 0.4793, 0.8491, 0.7462], ["Sc", 0.6633, 0.8678, 0.7228], ["N", 0.5376, 0.3865, 0.7493], ["O", 0.1031, 0.1845, 0.9069], ["Al", 0.6504, 0.145, 0.9477], ["O", 0.6229, 0.1362, 0.8563], ["O", 0.2805, 0.1367, 0.962], ["O", 0.4242, 0.4985, 0.8788], ["Sc", 0.2644, 0.9589, 0.828], ["O", 0.1518, 0.3147, 0.6464], ["O", 0.0274, 0.4983, 0.6483], ["Al", 0.6796, 0.1901, 0.6651], ["O", 0.692, 0.7202, 0.75], ["Al", 0.2084, 0.6197, 0.8356], ["Al", 0.1066, 0.1576, 0.8264], ["Sc", 0.5001, 0.3296, 0.7969], ["O", 0.8582, 0.6361, 0.9598], ["O", 0.5957, 0.6317, 0.9243], ["O", 0.9159, 0.2545, 0.8824], ["Sc", 0.367, 0.4768, 0.8303], ["O", 0.1224, 0.2653, 0.7448], ["O", 0.6478, 0.8643, 0.6486], ["O", 0.811, 0.1481, 0.9599], ["O", 0.9701, 0.0443, 0.8524], ["Al", 0.9898, 0.7198, 0.7334], ["O", 0.1801, 0.3491, 0.9612], ["O", 0.3526, 0.3298, 0.92], ["Sc", 0.2747, 0.2513, 0.6703], ["O", 0.9708, 0.7214, 0.9086], ["N", 0.832, 0.1768, 0.6491], ["O", 0.5447, 0.143, 0.7464], ["Al", 0.9422, 0.5874, 0.9342], ["O", 0.1437, 0.7142, 0.7403], ["O", 0.9028, 0.4531, 0.9088], ["O", 0.2299, 0.524, 0.7484], ["O", 0.6326, 0.429, 0.8881], ["O", 0.4974, 0.7206, 0.6946], ["O", 0.8331, 0.8892, 0.8046], ["Al", 0.0063, 0.3237, 0.6606], ["Al", 0.4459, 0.2097, 0.7304], ["Al", 0.8459, 0.8543, 0.7677], ["O", 0.3273, 0.8307, 0.6875], ["Al", 0.4846, 0.5547, 0.684], ["O", 0.076, 0.5579, 0.8613], ["Al", 0.0314, 0.4327, 0.8892], ["Al", 0.1845, 0.0028, 0.7705]]}, "structure_after_r2scan": {"lattice_angstrom": [[9.567, 5.524, 0.0], [-9.567, 5.524, 0.0], [0.0, 0.0, 46.213]], "sites_fractional": [["Ga", 0.9987, 0.5001, 0.6069], ["Ga", 0.1618, 0.8325, 0.6075], ["Ga", 0.9908, 0.0025, 0.606], ["Ga", 0.1641, 0.3324, 0.6061], ["Ga", 0.3324, 0.6706, 0.6048], ["Ga", 0.3277, 0.1634, 0.6042], ["Ga", 0.4915, 0.4978, 0.6107], ["Ga", 0.6625, 0.8384, 0.608], ["Ga", 0.5008, 0.007, 0.6096], ["Ga", 0.6657, 0.3372, 0.6077], ["Ga", 0.8292, 0.6683, 0.6075], ["Ga", 0.8276, 0.1677, 0.6074], ["N", 0.1624, 0.6673, 0.5928], ["N", 0.3306, 0.9963, 0.5931], ["N", 0.1608, 0.1656, 0.592], ["N", 0.3309, 0.5011, 0.5936], ["N", 0.4987, 0.8392, 0.593], ["N", 0.4974, 0.3361, 0.5943], ["N", 0.6591, 0.6666, 0.5954], ["N", 0.8254, 0.0016, 0.592], ["N", 0.6631, 0.1709, 0.593], ["N", 0.8329, 0.503, 0.5936], ["N", 0.9967, 0.8356, 0.5937], ["N", 0.9973, 0.3339, 0.5929], ["Ga", 0.1657, 0.6668, 0.5509], ["Ga", 0.3337, 0.9985, 0.5512], ["Ga", 0.1653, 0.1664, 0.5504], ["Ga", 0.3336, 0.4999, 0.5513], ["Ga", 0.5009, 0.8354, 0.5512], ["Ga", 0.5006, 0.3348, 0.5516], ["Ga", 0.6649, 0.6666, 0.5522], ["Ga", 0.8318, 0.0003, 0.5507], ["Ga", 0.6659, 0.1668, 0.5514], ["Ga", 0.8334, 0.5002, 0.5514], ["Ga", 0.9999, 0.8336, 0.5514], ["Ga", 0.9993, 0.3331, 0.5511], ["N", 0.0, 0.5, 0.5371], ["N", 0.1667, 0.8333, 0.5371], ["N", 0.0, 0.0, 0.5371], ["N", 0.1667, 0.3333, 0.5371], ["N", 0.3333, 0.6667, 0.5371], ["N", 0.3333, 0.1667, 0.5371], ["N", 0.5, 0.5, 0.5371], ["N", 0.6667, 0.8333, 0.5371], ["N", 0.5, 0.0, 0.5371], ["N", 0.6667, 0.3333, 0.5371], ["N", 0.8333, 0.6667, 0.5371], ["N", 0.8333, 0.1667, 0.5371], ["Ga", 0.0, 0.5, 0.4947], ["Ga", 0.1667, 0.8333, 0.4947], ["Ga", 0.0, 0.0, 0.4947], ["Ga", 0.1667, 0.3333, 0.4947], ["Ga", 0.3333, 0.6667, 0.4947], ["Ga", 0.3333, 0.1667, 0.4947], ["Ga", 0.5, 0.5, 0.4947], ["Ga", 0.6667, 0.8333, 0.4947], ["Ga", 0.5, 0.0, 0.4947], ["Ga", 0.6667, 0.3333, 0.4947], ["Ga", 0.8333, 0.6667, 0.4947], ["Ga", 0.8333, 0.1667, 0.4947], ["N", 0.1667, 0.6667, 0.4809], ["N", 0.3333, 1.0, 0.4809], ["N", 0.1667, 0.1667, 0.4809], ["N", 0.3333, 0.5, 0.4809], ["N", 0.5, 0.8333, 0.4809], ["N", 0.5, 0.3333, 0.4809], ["N", 0.6667, 0.6667, 0.4809], ["N", 0.8333, 1.0, 0.4809], ["N", 0.6667, 0.1667, 0.4809], ["N", 0.8333, 0.5, 0.4809], ["N", 0.0, 0.8333, 0.4809], ["N", 1.0, 0.3333, 0.4809], ["Ga", 0.1667, 0.6667, 0.4385], ["Ga", 0.3333, 1.0, 0.4385], ["Ga", 0.1667, 0.1667, 0.4385], ["Ga", 0.3333, 0.5, 0.4385], ["Ga", 0.5, 0.8333, 0.4385], ["Ga", 0.5, 0.3333, 0.4385], ["Ga", 0.6667, 0.6667, 0.4385], ["Ga", 0.8333, 1.0, 0.4385], ["Ga", 0.6667, 0.1667, 0.4385], ["Ga", 0.8333, 0.5, 0.4385], ["Ga", 0.0, 0.8333, 0.4385], ["Ga", 1.0, 0.3333, 0.4385], ["N", 0.0, 0.5, 0.4247], ["N", 0.1667, 0.8333, 0.4247], ["N", 0.0, 0.0, 0.4247], ["N", 0.1667, 0.3333, 0.4247], ["N", 0.3333, 0.6667, 0.4247], ["N", 0.3333, 0.1667, 0.4247], ["N", 0.5, 0.5, 0.4247], ["N", 0.6667, 0.8333, 0.4247], ["N", 0.5, 0.0, 0.4247], ["N", 0.6667, 0.3333, 0.4247], ["N", 0.8333, 0.6667, 0.4247], ["N", 0.8333, 0.1667, 0.4247], ["Ga", 0.0, 0.5, 0.3823], ["Ga", 0.1667, 0.8333, 0.3823], ["Ga", 0.0, 0.0, 0.3823], ["Ga", 0.1667, 0.3333, 0.3823], ["Ga", 0.3333, 0.6667, 0.3823], ["Ga", 0.3333, 0.1667, 0.3823], ["Ga", 0.5, 0.5, 0.3823], ["Ga", 0.6667, 0.8333, 0.3823], ["Ga", 0.5, 0.0, 0.3823], ["Ga", 0.6667, 0.3333, 0.3823], ["Ga", 0.8333, 0.6667, 0.3823], ["Ga", 0.8333, 0.1667, 0.3823], ["N", 0.1667, 0.6667, 0.3685], ["N", 0.3333, 1.0, 0.3685], ["N", 0.1667, 0.1667, 0.3685], ["N", 0.3333, 0.5, 0.3685], ["N", 0.5, 0.8333, 0.3685], ["N", 0.5, 0.3333, 0.3685], ["N", 0.6667, 0.6667, 0.3685], ["N", 0.8333, 1.0, 0.3685], ["N", 0.6667, 0.1667, 0.3685], ["N", 0.8333, 0.5, 0.3685], ["N", 0.0, 0.8333, 0.3685], ["N", 1.0, 0.3333, 0.3685], ["H", 0.3333, 1.0, 0.3464], ["H", 0.1667, 0.1667, 0.3464], ["H", 0.3333, 0.5, 0.3464], ["H", 0.5, 0.8333, 0.3464], ["H", 0.6667, 0.6667, 0.3464], ["H", 0.6667, 0.1667, 0.3464], ["H", 0.8333, 0.5, 0.3464], ["H", 0.0, 0.8333, 0.3464], ["H", 1.0, 0.3333, 0.3464], ["Ga", 0.0045, 0.5014, 0.9973], ["Ga", 0.1704, 0.8355, 0.0055], ["Ga", 0.0089, 0.0084, 0.999], ["Ga", 0.1675, 0.3289, 0.0005], ["Ga", 0.3404, 0.6656, 0.9995], ["Ga", 0.3321, 0.1631, 0.9979], ["Ga", 0.5023, 0.4975, 0.0066], ["Ga", 0.6776, 0.8367, 0.0025], ["Ga", 0.5048, 0.9923, 0.9994], ["Ga", 0.6704, 0.3279, 0.999], ["Ga", 0.8366, 0.6584, 0.9965], ["Ga", 0.8338, 0.165, 0.9996], ["N", 0.1722, 0.6674, 0.013], ["N", 0.34, 0.9996, 0.0134], ["N", 0.1713, 0.1684, 0.0153], ["N", 0.3348, 0.4978, 0.0146], ["N", 0.5041, 0.827, 0.0146], ["N", 0.5018, 0.3296, 0.0131], ["N", 0.6733, 0.6636, 0.0134], ["N", 0.842, 0.0042, 0.0151], ["N", 0.6673, 0.1606, 0.0148], ["N", 0.8382, 0.4963, 0.0133], ["N", 0.0005, 0.8335, 0.012], ["N", 0.0019, 0.3348, 0.0126], ["Ga", 0.1668, 0.6651, 0.0563], ["Ga", 0.336, 0.0017, 0.0562], ["Ga", 0.1669, 0.1668, 0.0564], ["Ga", 0.332, 0.4994, 0.0569], ["Ga", 0.5003, 0.833, 0.0563], ["Ga", 0.5002, 0.3307, 0.0562], ["Ga", 0.6692, 0.6675, 0.0565], ["Ga", 0.8354, 0.0022, 0.0565], ["Ga", 0.6672, 0.1658, 0.0561], ["Ga", 0.8341, 0.4991, 0.0553], ["Ga", 0.9983, 0.8338, 0.0557], ["Ga", 0.9993, 0.3333, 0.0553], ["N", 0.0, 0.5, 0.0701], ["N", 0.1667, 0.8333, 0.0701], ["N", 0.0, 0.0, 0.0701], ["N", 0.1667, 0.3333, 0.0701], ["N", 0.3333, 0.6667, 0.0701], ["N", 0.3333, 0.1667, 0.0701], ["N", 0.5, 0.5, 0.0701], ["N", 0.6667, 0.8333, 0.0701], ["N", 0.5, 0.0, 0.0701], ["N", 0.6667, 0.3333, 0.0701], ["N", 0.8333, 0.6667, 0.0701], ["N", 0.8333, 0.1667, 0.0701], ["Ga", 0.0, 0.5, 0.1124], ["Ga", 0.1667, 0.8333, 0.1124], ["Ga", 0.0, 0.0, 0.1124], ["Ga", 0.1667, 0.3333, 0.1124], ["Ga", 0.3333, 0.6667, 0.1124], ["Ga", 0.3333, 0.1667, 0.1124], ["Ga", 0.5, 0.5, 0.1124], ["Ga", 0.6667, 0.8333, 0.1124], ["Ga", 0.5, 0.0, 0.1124], ["Ga", 0.6667, 0.3333, 0.1124], ["Ga", 0.8333, 0.6667, 0.1124], ["Ga", 0.8333, 0.1667, 0.1124], ["N", 0.1667, 0.6667, 0.1263], ["N", 0.3333, 1.0, 0.1263], ["N", 0.1667, 0.1667, 0.1263], ["N", 0.3333, 0.5, 0.1263], ["N", 0.5, 0.8333, 0.1263], ["N", 0.5, 0.3333, 0.1263], ["N", 0.6667, 0.6667, 0.1263], ["N", 0.8333, 1.0, 0.1263], ["N", 0.6667, 0.1667, 0.1263], ["N", 0.8333, 0.5, 0.1263], ["N", 0.0, 0.8333, 0.1263], ["N", 1.0, 0.3333, 0.1263], ["Ga", 0.1667, 0.6667, 0.1686], ["Ga", 0.3333, 1.0, 0.1686], ["Ga", 0.1667, 0.1667, 0.1686], ["Ga", 0.3333, 0.5, 0.1686], ["Ga", 0.5, 0.8333, 0.1686], ["Ga", 0.5, 0.3333, 0.1686], ["Ga", 0.6667, 0.6667, 0.1686], ["Ga", 0.8333, 1.0, 0.1686], ["Ga", 0.6667, 0.1667, 0.1686], ["Ga", 0.8333, 0.5, 0.1686], ["Ga", 0.0, 0.8333, 0.1686], ["Ga", 1.0, 0.3333, 0.1686], ["N", 0.0, 0.5, 0.1825], ["N", 0.1667, 0.8333, 0.1825], ["N", 0.0, 0.0, 0.1825], ["N", 0.1667, 0.3333, 0.1825], ["N", 0.3333, 0.6667, 0.1825], ["N", 0.3333, 0.1667, 0.1825], ["N", 0.5, 0.5, 0.1825], ["N", 0.6667, 0.8333, 0.1825], ["N", 0.5, 0.0, 0.1825], ["N", 0.6667, 0.3333, 0.1825], ["N", 0.8333, 0.6667, 0.1825], ["N", 0.8333, 0.1667, 0.1825], ["Ga", 0.0, 0.5, 0.2248], ["Ga", 0.1667, 0.8333, 0.2248], ["Ga", 0.0, 0.0, 0.2248], ["Ga", 0.1667, 0.3333, 0.2248], ["Ga", 0.3333, 0.6667, 0.2248], ["Ga", 0.3333, 0.1667, 0.2248], ["Ga", 0.5, 0.5, 0.2248], ["Ga", 0.6667, 0.8333, 0.2248], ["Ga", 0.5, 0.0, 0.2248], ["Ga", 0.6667, 0.3333, 0.2248], ["Ga", 0.8333, 0.6667, 0.2248], ["Ga", 0.8333, 0.1667, 0.2248], ["N", 0.1667, 0.6667, 0.2387], ["N", 0.3333, 1.0, 0.2387], ["N", 0.1667, 0.1667, 0.2387], ["N", 0.3333, 0.5, 0.2387], ["N", 0.5, 0.8333, 0.2387], ["N", 0.5, 0.3333, 0.2387], ["N", 0.6667, 0.6667, 0.2387], ["N", 0.8333, 1.0, 0.2387], ["N", 0.6667, 0.1667, 0.2387], ["N", 0.8333, 0.5, 0.2387], ["N", 0.0, 0.8333, 0.2387], ["N", 1.0, 0.3333, 0.2387], ["H", 0.3333, 1.0, 0.2607], ["H", 0.1667, 0.1667, 0.2607], ["H", 0.3333, 0.5, 0.2607], ["H", 0.5, 0.8333, 0.2607], ["H", 0.6667, 0.6667, 0.2607], ["H", 0.6667, 0.1667, 0.2607], ["H", 0.8333, 0.5, 0.2607], ["H", 0.0, 0.8333, 0.2607], ["H", 1.0, 0.3333, 0.2607], ["N", 0.7859, 0.7048, 0.8636], ["O", 0.8503, 0.2487, 0.7529], ["Al", 0.4811, 0.8412, 0.6643], ["O", 0.2099, 0.2884, 0.8511], ["Al", 0.845, 0.4036, 0.8134], ["Al", 0.8451, 0.0082, 0.9457], ["Sc", 0.7963, 0.7498, 0.907], ["O", 0.0531, 0.5339, 0.9572], ["O", 0.8479, 0.9143, 0.6958], ["O", 0.8229, 0.9882, 0.7524], ["Al", 0.8318, 0.2067, 0.7143], ["Al", 0.8888, 0.8557, 0.8384], ["N", 0.008, 0.8775, 0.7521], ["Al", 0.1873, 0.195, 0.9413], ["Sc", 0.3258, 0.3605, 0.7509], ["O", 0.2054, 0.506, 0.807], ["Al", 0.4714, 0.9784, 0.766], ["Sc", 0.9744, 0.6731, 0.8653], ["O", 0.0364, 0.8312, 0.8391], ["Al", 0.6764, 0.5185, 0.8546], ["O", 0.7489, 0.3005, 0.7], ["Sc", 0.0176, 0.0631, 0.7218], ["Sc", 0.3306, 0.0087, 0.6704], ["N", 0.1985, 0.4775, 0.9047], ["Sc", 0.7251, 0.2854, 0.8835], ["Sc", 0.8054, 0.0732, 0.7912], ["O", 0.7081, 0.0383, 0.6986], ["N", 0.5125, 0.0246, 0.6515], ["O", 0.9791, 0.4955, 0.7885], ["Al", 0.6145, 0.1499, 0.8184], ["Al", 0.8069, 0.0027, 0.6653], ["O", 0.0102, 0.0554, 0.9606], ["O", 0.0118, 0.1909, 0.8006], ["O", 0.6336, 0.5531, 0.698], ["O", 0.3602, 0.6455, 0.8496], ["O", 0.454, 0.7827, 0.9018], ["O", 0.2799, 0.1466, 0.7487], ["Sc", 0.0626, 0.3566, 0.7766], ["Al", 0.5076, 0.4543, 0.9069], ["O", 0.3499, 0.6409, 0.9598], ["O", 0.1486, 0.8123, 0.6486], ["O", 0.5934, 0.0139, 0.7945], ["Al", 0.9322, 0.0943, 0.8862], ["O", 0.6875, 0.3448, 0.6477], ["Al", 0.1796, 0.6659, 0.6638], ["O", 0.7133, 0.8528, 0.9639], ["O", 0.1308, 0.0441, 0.6903], ["O", 0.6122, 0.1326, 0.9111], ["O", 0.4129, 0.1866, 0.6939], ["O", 0.8297, 0.6652, 0.6472], ["O", 0.6843, 0.3362, 0.7942], ["O", 0.1673, 0.057, 0.8063], ["O", 0.337, 0.7012, 0.6441], ["O", 0.2947, 0.926, 0.7767], ["O", 0.6618, 0.2922, 0.9614], ["Sc", 0.4826, 0.9722, 0.8831], ["Sc", 0.172, 0.6589, 0.7789], ["Al", 0.2399, 0.3301, 0.8898], ["O", 0.3117, 0.931, 0.867], ["Sc", 0.7263, 0.341, 0.7509], ["O", 0.2955, 0.132, 0.6426], ["Sc", 0.7796, 0.5176, 0.6763], ["O", 0.334, 0.3639, 0.793], ["Al", 0.1568, 0.4078, 0.7141], ["O", 0.954, 0.6915, 0.6958], ["O", 0.5468, 0.4653, 0.8284], ["O", 0.5239, 0.9715, 0.9607], ["O", 0.3277, 0.417, 0.7043], ["O", 0.4525, 0.4695, 0.6504], ["Al", 0.3632, 0.6161, 0.886], ["O", 0.2076, 0.7475, 0.8176], ["O", 0.1786, 0.5549, 0.693], ["Al", 0.1922, 0.4972, 0.944], ["O", 0.9362, 0.9778, 0.6441], ["N", 0.0015, 0.2597, 0.6978], ["O", 0.4472, 0.1385, 0.8164], ["O", 0.8078, 0.2304, 0.8178], ["Al", 0.6625, 0.5556, 0.7359], ["Sc", 0.9746, 0.8521, 0.6704], ["Sc", 0.3095, 0.709, 0.7208], ["O", 0.8069, 0.4696, 0.8455], ["Sc", 0.5407, 0.7735, 0.938], ["O", 0.8214, 0.555, 0.7424], ["N", 0.8084, 0.9448, 0.9091], ["O", 0.4784, 0.8473, 0.7452], ["Sc", 0.6593, 0.863, 0.7231], ["N", 0.5328, 0.3806, 0.7491], ["O", 0.0962, 0.1753, 0.9066], ["Al", 0.6487, 0.1407, 0.9474], ["O", 0.6127, 0.1239, 0.8564], ["O", 0.2783, 0.1304, 0.9614], ["O", 0.4175, 0.4899, 0.8786], ["Sc", 0.2556, 0.9466, 0.8273], ["O", 0.1488, 0.3105, 0.646], ["O", 0.0297, 0.4982, 0.6475], ["Al", 0.6781, 0.1913, 0.6646], ["O", 0.6884, 0.715, 0.7495], ["Al", 0.202, 0.6098, 0.8353], ["Al", 0.0994, 0.148, 0.8264], ["Sc", 0.4904, 0.3167, 0.7972], ["O", 0.8503, 0.6295, 0.9588], ["O", 0.5888, 0.623, 0.9238], ["O", 0.9092, 0.2439, 0.8816], ["Sc", 0.3615, 0.469, 0.83], ["O", 0.1197, 0.2611, 0.7443], ["O", 0.6462, 0.8649, 0.6481], ["O", 0.8084, 0.141, 0.9592], ["O", 0.9635, 0.0334, 0.8522], ["Al", 0.9852, 0.7142, 0.7332], ["O", 0.1768, 0.3428, 0.9606], ["O", 0.3456, 0.3187, 0.9192], ["Sc", 0.2678, 0.2459, 0.6712], ["O", 0.9665, 0.7107, 0.9081], ["N", 0.8304, 0.1762, 0.6485], ["O", 0.5403, 0.1369, 0.7464], ["Al", 0.9356, 0.5775, 0.9339], ["O", 0.1385, 0.7086, 0.74], ["O", 0.8963, 0.4429, 0.9085], ["O", 0.2216, 0.5191, 0.7482], ["O", 0.6244, 0.4182, 0.888], ["O", 0.496, 0.7191, 0.6941], ["O", 0.8244, 0.8795, 0.8046], ["Al", 0.005, 0.3228, 0.6605], ["Al", 0.4418, 0.2043, 0.7306], ["Al", 0.8412, 0.8469, 0.7677], ["O", 0.3251, 0.829, 0.6873], ["Al", 0.4815, 0.5524, 0.684], ["O", 0.0678, 0.545, 0.8606], ["Al", 0.0239, 0.4219, 0.8889], ["Al", 0.1796, 0.9958, 0.7703]]}, "definitions": "The barrier for holes is the channel's valence edge less the insulator's, and that for electrons is the insulator's conduction edge less the channel's. By our own rule, the glass's valence edge passes over one filled level for every 20 anions, which in oxides usually puts it 0.2 to 0.7 eV under the highest, and with nitrogen can put it further. Its conduction edge passes over up to as many empty levels that are spread over fewer than ten atoms.", "run_times": ["r²SCAN and HSE06 on the channel's crystal (4 atoms): 11 s on 16 vCPUs (Intel Xeon).", "melt, quench and vibrations of the glass with PET-MAD, 6 runs (119 atoms): 2,508 to 2,598 s each on 4 vCPUs (AMD EPYC).", "r²SCAN relaxation of the glass in the DFT code, 6 runs (119 atoms): 114 to 399 s each on 16 vCPUs (AMD EPYC).", "levels of the glass in the DFT code, once with HSE06 and twice with dielectric-dependent PBE0, 6 runs (119 atoms): 229 to 362 s each on 16 vCPUs (AMD EPYC).", "melt and quench of the insulator on the channel with PET-MAD, 10 runs (298 atoms): 1,165 to 2,798 s each on 16 vCPUs (AMD EPYC).", "r²SCAN relaxation of the stack in the DFT code, 10 runs (388 atoms): 379 to 977 s each on 16 vCPUs (AMD EPYC, Intel Xeon)."]}